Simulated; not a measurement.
{"series": "RhO(CH2CHCH2)* → RhO* + CH2CHCH2*, on the clean faces of conductors", "what_changes": "the face", "about": "These values are gathered from the members' own records, and the series may have further members that aren't given here. A pair of members is compared in the methods that have both. The methods disagree on it if two put it in opposite orders, each by more than any stated margin, and it's otherwise too close to tell if one is within that margin. Signs are counted likewise. A percentage is null where the mean size is within the margin. Agreement between methods doesn't show that they're right.", "quantities": [{"quantity": "the reaction's energy, in eV", "methods_and_checks": ["Plane-wave PAW DFT. rev-vdW-DF2 made the structures and vibrations, from starts that learned potentials proposed, and r²SCAN+rVV10, optB88-vdW and RPBE are single points on those structures. optB88-vdW is close kin to rev-vdW-DF2, so their agreement shows little, and RPBE has no dispersion, so it binds large fragments too weakly. A star marks what is adsorbed. Each fragment is alone in its cell on a clean face, where a film that grows is crowded and rough. Energies are electronic, with no zero-point energy unless they say so. Against 9 binding energies of H, O and small molecules on Ru, Rh and Ir, derived from measurements, the mean absolute error was 0.33 eV (29% of the mean size) in rev-vdW-DF2, 0.49 (43%) in r²SCAN+rVV10, 0.33 (29%) in optB88-vdW and 0.29 (25%) in RPBE. In rev-vdW-DF2, all of them were too strong. RPBE's error is mostly that of NH₃ and two alkanes, which it binds too weakly or not at all. In rev-vdW-DF2, 7 differences between them of over 0.2 eV (0.61 on average) were 25% off, and 100% had the right sign. So rev-vdW-DF2 missed our pass mark (0.2 eV and 25%, with differences under 50% off and 85% right in sign). Trends between faces are barely tested. No measured case had a halogen, a precursor or a large ligand, or was on Mo or a compound. In all 26 whole reactions that were checked against tabulated enthalpies (of metal halides, carbonyls and RuO₄), all four methods put the way from the gaseous precursor to the film too far uphill, by a mean 1.6 to 1.9 eV a molecule (47% to 57% of the mean size). Their spread doesn't show this error, and how it's shared among the steps is unknown."], "members": [{"member": "Rh(100)", "rev-vdW-DF2": 0.01, "r²SCAN+rVV10": 0.01, "optB88-vdW": -0.02, "RPBE": -0.08}, {"member": "Rh(111)", "rev-vdW-DF2": 0.39, "r²SCAN+rVV10": 0.37, "optB88-vdW": 0.41, "RPBE": 0.7}, {"member": "Rh(211)", "rev-vdW-DF2": -0.41, "r²SCAN+rVV10": -0.36, "optB88-vdW": -0.51, "RPBE": -0.65}], "agreement": {"margin": 0.05, "all methods but RPBE": {"on_each_member's_sign": {"agree": 2, "disagree": 0, "too_close_to_tell": 1}, "on_each_pair's_order": {"agree": 3, "disagree": 0}}, "all methods": {"on_each_member's_sign": {"agree": 2, "disagree": 0, "too_close_to_tell": 1}, "on_each_pair's_order": {"agree": 3, "disagree": 0}}, "r²SCAN+rVV10 against rev-vdW-DF2": {"on_each_member's_sign": {"agree": 2, "disagree": 0, "too_close_to_tell": 1}, "on_each_pair's_order": {"agree": 3, "disagree": 0}, "mean_difference": 0.01, "mean_absolute_difference_as_percent_of_the_mean_size": 8.6, "mean_absolute_difference_in_changes_between_members_as_percent_of_their_mean_size": 8.8}, "optB88-vdW against rev-vdW-DF2": {"on_each_member's_sign": {"agree": 2, "disagree": 0, "too_close_to_tell": 1}, "on_each_pair's_order": {"agree": 3, "disagree": 0}, "mean_difference": -0.0367, "mean_absolute_difference_as_percent_of_the_mean_size": 18.5, "mean_absolute_difference_in_changes_between_members_as_percent_of_their_mean_size": 15.0}, "RPBE against rev-vdW-DF2": {"on_each_member's_sign": {"agree": 2, "disagree": 0, "too_close_to_tell": 1}, "on_each_pair's_order": {"agree": 3, "disagree": 0}, "mean_difference": -0.00667, "mean_absolute_difference_as_percent_of_the_mean_size": 79.0, "mean_absolute_difference_in_changes_between_members_as_percent_of_their_mean_size": 68.8}}}, {"quantity": "the barrier, as the rise from the reactants to the highest of them, the top and the products, in eV", "methods_and_checks": ["Plane-wave PAW DFT. rev-vdW-DF2 made the structures and vibrations, from starts that learned potentials proposed, and r²SCAN+rVV10, optB88-vdW and RPBE are single points on those structures. optB88-vdW is close kin to rev-vdW-DF2, so their agreement shows little, and RPBE has no dispersion, so it binds large fragments too weakly. A star marks what is adsorbed. Each fragment is alone in its cell on a clean face, where a film that grows is crowded and rough. Energies are electronic, with no zero-point energy unless they say so. Against 15 barriers of small molecules on Ru, Rh, Ir and NiAl, derived from measurements (three are those of functionals that match molecular beams, one of them RPBE), the mean absolute error was 0.41 eV (46% of the mean size) in rev-vdW-DF2, 0.50 (55%) in r²SCAN+rVV10, 0.35 (39%) in optB88-vdW and 0.16 (18%) in RPBE. On average rev-vdW-DF2 put the 7 from the gas 0.56 eV (77%) too low, the 5 splittings on the surface 0.29 eV (31%) too low and the 3 recombinations 0.28 eV (22%) too high. In rev-vdW-DF2, 29 differences between them of over 0.2 eV (0.87 on average) were 58% off, and 86% had the right sign. So rev-vdW-DF2 missed our pass mark (0.2 eV and 25%, with differences under 50% off and 85% right in sign). RPBE met it. Trends between faces are barely tested. No measured case had a halogen, a precursor or a large ligand, or was on Mo or a silicide. In all 26 whole reactions that were checked against tabulated enthalpies (of metal halides, carbonyls and RuO₄), all four methods put the way from the gaseous precursor to the film too far uphill, by a mean 1.6 to 1.9 eV a molecule (47% to 57% of the mean size). Their spread doesn't show this error, and how it's shared among the steps is unknown."], "members": [{"member": "Rh(100)", "rev-vdW-DF2": 0.32, "r²SCAN+rVV10": 0.34, "optB88-vdW": 0.29, "RPBE": 0.29}, {"member": "Rh(111)", "rev-vdW-DF2": 0.66, "r²SCAN+rVV10": 0.68, "optB88-vdW": 0.67, "RPBE": 1.0}, {"member": "Rh(211)", "rev-vdW-DF2": 0.17, "r²SCAN+rVV10": 0.23, "optB88-vdW": 0.14, "RPBE": 0.1}], "agreement": {"margin": 0.05, "all methods but RPBE": {"on_each_member's_sign": {"agree": 3, "disagree": 0}, "on_each_pair's_order": {"agree": 3, "disagree": 0}}, "all methods": {"on_each_member's_sign": {"agree": 3, "disagree": 0}, "on_each_pair's_order": {"agree": 3, "disagree": 0}}, "r²SCAN+rVV10 against rev-vdW-DF2": {"on_each_member's_sign": {"agree": 3, "disagree": 0}, "on_each_pair's_order": {"agree": 3, "disagree": 0}, "mean_difference": 0.0333, "mean_absolute_difference_as_percent_of_the_mean_size": 8.7, "mean_absolute_difference_in_changes_between_members_as_percent_of_their_mean_size": 8.2}, "optB88-vdW against rev-vdW-DF2": {"on_each_member's_sign": {"agree": 3, "disagree": 0}, "on_each_pair's_order": {"agree": 3, "disagree": 0}, "mean_difference": -0.0167, "mean_absolute_difference_as_percent_of_the_mean_size": 6.1, "mean_absolute_difference_in_changes_between_members_as_percent_of_their_mean_size": 8.2}, "RPBE against rev-vdW-DF2": {"on_each_member's_sign": {"agree": 3, "disagree": 0}, "on_each_pair's_order": {"agree": 3, "disagree": 0}, "mean_difference": 0.08, "mean_absolute_difference_as_percent_of_the_mean_size": 38.3, "mean_absolute_difference_in_changes_between_members_as_percent_of_their_mean_size": 83.7}}}]}